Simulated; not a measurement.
{"formula": "Sn3As2Te2S4", "space_group": "R-3m", "property": "refractive index and optical absorption", "method": {"name": "r²SCAN with spin–orbit coupling, by independent particles, with the shift that would give HSE06's gap without the coupling, and without excitons, local fields or phonons", "program": "dft"}, "notes": ["Optical spectrum by independent particles, in the DFT code with r²SCAN and spin–orbit coupling, on the structure that r²SCAN+rVV10 relaxed, without excitons, local fields or phonons. Each transition is smeared by 0.1 eV, which limits how well an onset is placed.", "The remaining notes are on the crystal's structure and ground state.", "The ground state's two gaps alone don't show whether spin–orbit coupling has inverted the bands."], "caution": "Some of these results are doubtful; see the notes after them.", "values": {"refractive_index_at_589_nm": null, "onset_of_direct_absorption_at_1_per_μm_eV": null}, "structure": {"cell": {"a": 3.999, "c": 59.01}, "sites": [["Sn", "3a", 0, 0, 0], ["Sn", "6c", 0, 0, 0.2751], ["As", "6c", 0, 0, 0.4461], ["Te", "6c", 0, 0, 0.1939], ["S", "6c", 0, 0, 0.0856], ["S", "6c", 0, 0, 0.3622]], "relaxed_in": "r²SCAN+rVV10", "starting_structure": "a calculated one, made by putting other elements into a structure from the Materials Project or the Crystallography Open Database and relaxing it with the learned potential PET-OMat"}, "ground_state": {"method": "r²SCAN+rVV10", "program": "dft", "energy_above_hull_meV_per_atom": 87, "magnetic_order": "none"}, "notes_on_the_results": {"notes": ["Since the unshifted direct gap with the coupling is so narrow, none of the figures in these notes is given as a value.", "Every transition is moved up by 0.09 eV, which without the coupling would make the least direct gap 0.24 eV, as in HSE06. The coupling narrows r²SCAN's least direct gap by 0.02 eV, to 0.14 eV, which the shift makes 0.22 eV. It narrows r²SCAN's band gap by 0.05 eV, and the same change turns the 0.23 eV in HSE06 into 0.19 eV.", "Averaged over polarisations, absorption reaches 1 per μm (10⁴ cm⁻¹) at 0.27 eV, which is 0.08 eV above the band gap of 0.19 eV, and 10 per μm at 0.81 eV. At 589 nm (2.10 eV) it is 84 per μm.", "The polarisations' onsets lie close together: their spread, from where one reaches 1 per μm to where all do, is 0.03 eV.", "Up to 7 eV, the mean ε₂ has a peak of 39 at 1.8 eV.", "With the ions held, the mean permittivity is 41.61 in the static limit, for a long-wave index of 6.45 and a birefringence of 0.729. At 589 nm the mean refractive index is 4.26 (4.17 across c and 4.45 along c), with a birefringence of 0.282. That photon's energy lies above the direct gap, so the index there is the real part of a complex one, and can change fast with the wavelength. The mean index doesn't rise from 656 nm to 486, where it is 5.10 and 3.59, so it has no Abbe number.", "Sunlight (AM1.5G) offers 69.0 mA/cm² above the band gap of 0.19 eV, of which a film 500 nm thick on a mirror, with no reflection at its front, absorbs 68.7. With only the radiative loss of a perfect absorber with that gap, the film's efficiency would be 1.2%.", "Without the coupling, by the same functional and shift, absorption would reach 1 per μm at 0.32 eV, which is 0.09 eV above its band gap of 0.23 eV; the spread between polarisations would be 0.09 eV; at 589 nm the absorption would be 83 per μm and the index 4.34; the film's efficiency would be 2.4%.", "Local fields would lower the index and the absorption most for light polarised perpendicular to its layers. With the coupling the unshifted direct gap is under 0.15 eV. In this sum one k-point at so narrow a gap stands for its whole cell of the mesh, or is missed, so the absorption near the edge and the permittivity can be out several times over.", "The remaining notes are on the crystal's structure and ground state.", "In r²SCAN+rVV10, a gap as narrow as this crystal's is often half the real one, or less."], "on_the_method": {"known_error": "Our tests don't cover a spectrum that fails its checks."}}, "run_times": {"this_property": ["r²SCAN single point, 2 runs (11 atoms): 7 s (49 k-points) and 14 s (196 k-points) on 4 vCPUs (AMD EPYC).", "r²SCAN single point with band energies (11 atoms, 100 k-points, bands at 64 k-points): 9 s on 16 vCPUs (AMD EPYC).", "r²SCAN single point with band energies, 5 runs (11 atoms, 100 k-points): from 10 s (bands at 38 k-points) to 16 s (bands at 29 k-points) on 4 vCPUs (AMD EPYC), summing to 66 s.", "HSE06 single point with band energies, 3 runs (11 atoms, 64 k-points): from 26 s to 38 s (both of those: bands at 3 k-points) on 16 vCPUs, summing to 97 s.", "r²SCAN+SOC single point with band energies (11 atoms, 64 k-points, with a search for the band edges over many further k-points): 21 s on 16 vCPUs (AMD EPYC).", "r²SCAN+SOC ground state and band symmetries (11 atoms, 8×8×8 k-mesh): 77 s on 16 vCPUs (AMD EPYC).", "r²SCAN+SOC single point with independent-particle optics (11 atoms, 169 k-points, 4,563-point k-mesh for the optics, 102 empty bands): 23 min on 32 vCPUs (AMD EPYC).", "r²SCAN single point with independent-particle optics (11 atoms, 169 k-points, 4,563-point k-mesh for the optics, 51 empty bands): 2.9 min on 16 vCPUs (AMD EPYC).", "r²SCAN single point with independent-particle optics (11 atoms, 169 k-points, 51 empty bands): 6.1 min on 4 vCPUs (AMD EPYC).", "Together these used 14 vCPU-hours."]}}